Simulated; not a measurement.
{"formula": "Tl2TeBr2Cl4", "space_group": "I4/m", "property": "effective masses", "method": {"name": "r²SCAN+rVV10 without spin–orbit coupling or phonons, as the bare bands' conductivity masses, averaged over each edge's carriers at 300 K", "program": "The DFT code and BoltzTraP2 26.3.1", "known_error": "In our tests against HSE06 with spin–orbit coupling, r²SCAN's mean masses were 8% off for the electrons of 12 semiconductors and 13% off for the holes of nine, which were mostly too light."}, "notes": ["A carrier's mass is the harmonic mean over directions.", "The distance to the next band is the least at one k-point, among the states within 0.1 eV of the edge.", "Spin–orbit coupling on its heavy atoms can change the masses markedly.", "Coordinates of k are in the reciprocal axes of the conventional cell.", "The remaining notes are on the crystal's structure and ground state.", "Without spin–orbit coupling, the gap in r²SCAN+rVV10 of a halide of Tl or Pb is typically about 10% too narrow.", "With spin–orbit coupling a gap in r²SCAN+rVV10 is usually too narrow, so it needn't be nearer the real one than the gap without."], "caution": "Some of these results are doubtful; see the notes after them.", "values": {"electron_mass_mₑ": 0.78, "electron_masses_by_direction_mₑ": {"in the ab plane": 1.1, "along c": 0.51}, "electron_density_of_states_mass_mₑ": 2.2, "effective_density_of_conduction_states_at_300_K_per_cm3": 8.4e+19, "conduction_bottom_at": "zone-boundary point k = (0.5, 0, 0.5)", "distance_to_the_next_conduction_band_eV": 0.53, "hole_mass_mₑ": 2.0, "hole_masses_by_direction_mₑ": {"in the ab plane": 3.0, "along c": 1.2}, "hole_density_of_states_mass_mₑ": 2.1, "effective_density_of_valence_states_at_300_K_per_cm3": 7.8e+19, "valence_top_at": "zone-boundary point k = (0, 0, 1)", "distance_to_the_next_valence_band_eV": 0.94}, "structure": {"cell": {"a": 7.033, "c": 10.691}, "sites": [["Tl", "4d", 0, 0.5, 0.25], ["Te", "2a", 0, 0, 0], ["Br", "4e", 0, 0, 0.2544], ["Cl", "8h", 0.1994, 0.3017, 0]], "relaxed_in": "r²SCAN+rVV10", "starting_structure": "a calculated one, made by putting other elements into a structure from the Materials Project or the Crystallography Open Database and relaxing it with the learned potential PET-OMat"}, "ground_state": {"method": "r²SCAN+rVV10", "program": "dft", "energy_above_hull_meV_per_atom": 0, "magnetic_order": "none"}, "notes_on_the_results": {"notes": ["With spin–orbit coupling the conduction bottom is at Γ, so the electrons' masses may differ from these."]}, "run_times": {"this_property": ["r²SCAN+rVV10 single point with band energies (9 atoms, 4×4×4 k-mesh, bands at 34 k-points): 9 s on 4 vCPUs (AMD EPYC).", "r²SCAN+rVV10 single point with band energies, 5 runs (9 atoms, 4×4×4 k-mesh): from 10 s (bands at 237 k-points) to 14 s (bands at 320 k-points) on 16 vCPUs (Intel Xeon), summing to 63 s.", "BoltzTraP2, band interpolation and Boltzmann transport (9 atoms, 2 bands, 572 irreducible k-points): 16 s on 4 vCPUs (Intel Xeon).", "Together these used 18 vCPU-minutes."]}}